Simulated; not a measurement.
{"formula": "GdMoO4Cl", "space_group": "C2/m", "property": "orbital make-up of the electronic states", "method": {"name": "r²SCAN, with Löwdin's projections of the states", "program": "our DFT code", "known_error": "In our tests on 61 crystals, our DFT code and VASP agreed within 0.05 eV on a centre and 1 point on a share nine times in ten, but another choice of orbitals often changes a share by 10 to 60% of itself, and typically moves a centre by 0.1 eV, or by 0.3 for an early metal's d and 0.7 for a metal's p."}, "notes": ["Our DFT code projects the states on free atoms' orbitals, made orthogonal by Löwdin's method, and our own script averages over energy, so counts and shares are approximate.", "A shell's centre is the mean energy of the middle 80% of its filled states, over all its element's atoms, and its marks are the means around their 10% and 90% points. Its count includes its share of the bonds, so a formally empty shell has one too.", "What a shell has below the lowest energy that is counted, as in the 2s bands of N, O and F, is left out, so its count can be short.", "r²SCAN puts Gd's filled 4f states about 3 eV too high, and its empty ones too low.", "Energies are from the valence-band top, and states are counted down to −12 eV. A shell may have gaps between its marks, so its centre is a mean and needn't be a level. Weight in a distant band can pull a mark far out, and the centre too.", "The shares of the highest filled and the lowest empty state are means over any states that are degenerate with them. Those within 0.3 eV can differ, since a flatter band nearby can outweigh that state.", "The rest of the states lies in shells that aren't named, such as most elements' outer s, or in no orbital, as between the atoms. Most metals' empty p shells aren't projected on, so their neighbours' counts and shares take in part of that weight.", "The d shell of Gd is wide enough to take in part of the neighbours' states, so its weight in the filled states can be too high.", "These states are calculated without spin–orbit coupling, which would split Gd 4f.", "The remaining notes are on the crystal's structure and ground state.", "In a wide-gap oxide of Ti, V, Nb, Ta, Mo or W, the gap in r²SCAN is typically 0 to 15% below the measured edge of absorption, by our tests.", "r²SCAN can choose the wrong magnetic order, or give one to a crystal that really has none."], "caution": "The crystal's structure or ground state is in some doubt; see the notes after the results.", "values": {"filled_shells": {"Gd 5d": {"electrons_per_atom": 1.1, "centre_eV": -3.03, "lower_mark_eV": -5.0, "upper_mark_eV": -1.0}, "Gd 4f": {"electrons_per_atom": 7.1, "centre_eV": -2.95, "lower_mark_eV": -3.2, "upper_mark_eV": -2.5}, "Mo 4d": {"electrons_per_atom": 3.4, "centre_eV": -4.51, "lower_mark_eV": -5.2, "upper_mark_eV": -3.4}, "O 2p": {"electrons_per_atom": 4.7, "centre_eV": -2.81, "lower_mark_eV": -4.9, "upper_mark_eV": -1.2}, "Cl 3p": {"electrons_per_atom": 5.5, "centre_eV": -0.97, "lower_mark_eV": -2.3, "upper_mark_eV": -0.3}}, "shares_within_0.3_eV_of_the_valence_band_top_percent": {"Cl 3p": 91, "Gd 5d": 3, "O 2p": 3, "Gd 4f": 1, "the rest": 1}, "shares_within_0.3_eV_of_the_conduction_band_bottom_percent": {"Mo 4d": 51, "O 2p": 25, "Gd 5d": 16, "Gd 4f": 4, "Cl 3p": 1, "the rest": 4}, "shares_of_the_highest_filled_state_percent": {"Cl 3p": 92, "Gd 5d": 3, "O 2p": 2, "Gd 4f": 1, "the rest": 1}, "shares_of_the_lowest_empty_state_percent": {"Mo 4d": 51, "Gd 5d": 21, "O 2p": 21, "Cl 3p": 2, "Gd 4f": 1, "the rest": 3}}, "structure": {"cell": {"a": 10.321, "b": 7.327, "c": 6.891, "beta": 107.05}, "sites": [["Gd", "4i", 0.2225, 0, 0.113], ["Mo", "4i", 0.3627, 0, 0.7324], ["O", "4i", 0.2951, 0, 0.4693], ["O", "4i", 0.4602, 0, 0.203], ["O", "8j", 0.1978, 0.3124, 0.1526], ["Cl", "4i", 0.0105, 0, 0.7632]], "relaxed_in": "r²SCAN", "starting_structure": "a calculated one from the Materials Project"}, "ground_state": {"method": "r²SCAN", "program": "our DFT code", "energy_above_hull_meV_per_atom": 0, "magnetic_order": "antiferromagnetic", "kind_of_order_is_decided_in_this_method": false}, "notes_on_the_results": {"notes": ["The remaining notes are on the crystal's structure and ground state.", "The magnetic order is undecided, since the lowest states are too close to rank with confidence.", "The gap depends on the order: in r²SCAN and on the same k-points, another state, with a net moment of 7.0 μB per formula unit, has a gap that is 0.07 eV narrower."]}, "run_times": {"this_property": ["Our DFT code, r²SCAN single point with density of states (14 atoms, 100 k-points, 900-point k-mesh for the density of states, spin-polarised): 1.9 min on 16 vCPUs (AMD EPYC)."]}}